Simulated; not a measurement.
{"formula": "Al4SiC4", "space_group": "P6_3mc", "property": "point defect", "of": {"defect": "Mg on Al's site", "site": ["Al", "2b", "1/3", "2/3", 0.3035]}, "method": {"name": "HSE06 supercell at one k-point, with the atoms held where r²SCAN left them after a search in PBEsol, and corrected for its size", "program": "VASP 6.6.1, with our DFT code for the band gap and the permittivities, and pydefect 0.10.1 for the correction", "known_error": "Only two deep acceptors' levels were checked, which were 0.06 and 0.13 eV deeper than measured."}, "notes": ["The remaining notes are on the crystal's structure and ground state.", "The gap in r²SCAN is typically 20 to 30% too narrow, by our tests."], "caution": "Some of these results are doubtful; see the notes after them.", "structure": {"cell": {"a": 3.276, "c": 21.689}, "sites": [["Al", "2a", 0, 0, 0], ["Al", "2b", "1/3", "2/3", 0.0849], ["Al", "2b", "1/3", "2/3", 0.3035], ["Al", "2b", "1/3", "2/3", 0.8956], ["Si", "2a", 0, 0, 0.1858], ["C", "2a", 0, 0, 0.1], ["C", "2a", 0, 0, 0.3488], ["C", "2b", "1/3", "2/3", 0.2132], ["C", "2b", "1/3", "2/3", 0.9836]], "relaxed_in": "r²SCAN", "starting_structure": "a measured one from the Crystallography Open Database"}, "values": {"stable_charges": null, "transition_levels": null}, "ground_state": {"method": "r²SCAN", "program": "our DFT code", "energy_above_hull_meV_per_atom": 51, "magnetic_order": "none"}, "notes_on_the_results": {"notes": ["Charges from +1 to −1 were calculated, in a supercell of 126 atoms whose images lie 8.7 Å apart. There, at one mean-value k-point, away from Γ, VASP relaxed twelve defect structures with PBEsol, and then, with r²SCAN, the best at each charge that the defect held. A relaxation stops, often at its first step in the second functional, once it is predicted to gain under 4 meV more in the first or 8 meV in the second, and that gain is counted. One that runs out of steps may have up to 50 meV left. The size correction (after Kumagai and Oba) uses a static permittivity of 13.6 to 16.2 by axis. Of three sites it is on the one that is lowest at a charge of −1, by 1.92 and 2.02 eV in PBEsol. Its other charges were started only there, and on another site its levels may differ. Of the four sites that Al has, only three were calculated.", "VASP then ran HSE06 on two of the defect's structures and on the perfect cell, with the atoms held. Those are the states that were stable in r²SCAN or might become so, and the hybrid hasn't tested any other charge. The valence-band top is the perfect cell's highest level, moved by r²SCAN's step from its k-point to the true top, and the gap of 1.9 eV is HSE06's by our DFT code.", "Its levels in HSE06 aren't settled, since not every run finished soundly.", "Counting from the valence-band top, the study from r²SCAN's energies, in the same gap, has (0/−1) not settled.", "These further numbers aren't settled. HSE06 has only a state at a charge of −1, and so no level.", "The remaining notes are on the crystal's structure and ground state.", "Learned potentials relaxed some other structures of this formula and put them higher, and DFT didn't calculate them, so one may still be lower."]}, "run_times": {"this_property": ["Our DFT code, r²SCAN single point (18 atoms, 98 k-points): 9 s on 4 vCPUs (Intel Xeon).", "Our DFT code, HSE06 single point (18 atoms, 128 k-points): 42 s on 16 vCPUs (AMD EPYC).", "Our DFT code, r²SCAN single point with band energies (18 atoms, 162 k-points, bands at 4 k-points): 12 s on 4 vCPUs (AMD EPYC).", "Our DFT code, r²SCAN DFPT Γ-point phonons, permittivity and Born charges with their ground state (18 atoms, 128 k-points, further k-points of its own for the field's response): 30 s on 16 vCPUs (AMD EPYC).", "pydefect, finite-size charge corrections, 16 runs: 2 to 6 s each on 4 vCPUs (AMD EPYC), summing to 56 s.", "Its runs, timed or not, include those on the perfect crystal, and the semilocal search for the defect's structures."]}}